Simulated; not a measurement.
{"fragment": "Mo(CO)3", "formula": "MoC3O3", "covered_by": "O*, 20 in the cell, or 11.4 a nm²", "face": "Mo(110)", "about": "Part of a network of reactions for the thermal atomic layer deposition of Mo on itself. The slab was cut from the crystal at rev-vdW-DF2's lattice (a = 3.149 Å), and is 6.7 Å thick, with its lowest 50% of atoms held. In rev-vdW-DF2's tests of this slab with Cl, CO and an adatom, a finer k-mesh than the energies' moved an energy of adsorption by up to 0.03 eV (1.5%), a wider cell (where the site was the same) by 0.02 eV (0.8%), and more held layers by 0.02 eV (0.9%), where the percentages are of those energies' mean size. ", "method": "Plane-wave PAW DFT in our DFT code. rev-vdW-DF2 made the structures and vibrations, from starts that learned potentials proposed, and r²SCAN+rVV10, optB88-vdW and RPBE are single points on those structures. optB88-vdW is close kin to rev-vdW-DF2, so their agreement shows little. RPBE has no dispersion, so it binds large fragments too weakly, to the slab and to each other. A star marks what is adsorbed. Energies are electronic, with no zero-point energy unless they say so. PET-MAD ran with D3 dispersion. The slab is Mo100, with its lowest 50 atoms held, in a cell of 1.75 nm² by 25 Å, with a dipole correction. Its k-mesh is 2×2 shifted for structures and 3×3 for energies, which are extrapolated from a Gaussian smearing of 0.2 eV. Each energy had a search for lower electronic states. rev-vdW-DF2's also tested for a magnet, and the other methods have spin only where it found one. In a bond or a structure the slab's atoms are marked (s) and the layer's (l), and z is from the slab's highest atom under the layer alone. Atoms count as bonded within 1.22 times the sum of their covalent radii plus 0.1 Å, and hollows of different stacking aren't told apart. Wavenumbers are with the slab held still, so by the reduced mass the stretch of a bond to one of its atoms is too low, by up to about half where that atom is much the lighter. The layer is held still too, so the stretch of a heavy atom's bond to one of its light atoms can be several times too low. The layer's copies are spectators, and whatever the equation names is added to them. Every structure has that same count, which stay whole on the slab but are arranged anew, and its energy is taken against the layer alone, as its own search arranged it, which needn't be the lowest way. What is added can squeeze the spectators into the rest of a small cell, which can cost more than on a wide face at this coverage. Only a metal atom that is added, bare or in a complex, may bond to spectators, and not if one of its ligands is their like. Any other bond to one counts as another species, and so as another step. Whether such a layer would form, or last at a process's temperature, isn't tested here.", "the_layer_alone_in_rev-vdW-DF2": {"copies_by_their_bonds": {"O to 3 Mo": 16, "O to 4 Mo": 4}}, "known_errors": ["Against 9 binding energies of H, O and small molecules on Ru, Rh and Ir, derived from measurements, the mean absolute error was 0.33 eV (29% of the mean size) in rev-vdW-DF2, 0.49 (43%) in r²SCAN+rVV10, 0.33 (29%) in optB88-vdW and 0.29 (25%) in RPBE. In rev-vdW-DF2, all of them were too strong. RPBE's error is mostly that of NH₃ and two alkanes, which it binds too weakly or not at all. In rev-vdW-DF2, 7 differences between them of over 0.2 eV (0.61 on average) were 25% off, and 100% had the right sign. So rev-vdW-DF2 missed our pass mark (0.2 eV and 25%, with differences under 50% off and 85% right in sign). Trends between faces are barely tested. No measured case had a halogen, a precursor or a large ligand, or was on Mo or a compound.", "In all 26 whole reactions that were checked against tabulated enthalpies (of metal halides, carbonyls and RuO₄), all four methods put the way from the gaseous precursor to the film too far uphill, by a mean 1.6 to 1.9 eV a molecule (47% to 57% of the mean size). Their spread doesn't show this error, and how it's shared among the steps is unknown.", "That check is of clean faces. Among spectators only two values were checked, water's binding among O on Ru and CO's barrier to burning among O on Rh (with 0.44 of a layer, against the measured 0.5), and the mean absolute error was 0.18 eV (20% of the mean size) in rev-vdW-DF2, 0.33 (37%) in r²SCAN+rVV10, 0.18 (21%) in optB88-vdW and 0.27 (30%) in RPBE. These are too few for a pass.", "A lower arrangement may exist. A fragment that is no step's reactant has seldom had such a start.", "Of 161 random states and tops on covered faces, a search twice as long from another seed found one lower by over 0.1 eV for 29 (18%), by 1.12 eV at most, and only a higher one for 25. It found one for 1 of the 2 that had none.", "In 14 random cases with no spin in the narrower cells, VASP's r²SCAN+rVV10 gave the saddles' heights over their two ends within 0.008 eV of this program's on average (1.0% of their mean size), and 0.04 eV at worst."], "search": "The learned potential PET-MAD relaxed 73 starts, and then 32 changes to the lowest. Another learned potential relaxed the lowest again. DFT relaxed 4 of the proposed structures.", "reaction": "Mo(solid) + 3 CH4(g) + 3 H2O(g) → Mo(CO)3* + 9 H2(g)", "its_energy_eV": {"covered": {"rev-vdW-DF2": 5.32, "r²SCAN+rVV10": 5.91, "optB88-vdW": 4.94, "RPBE": 6.64, "range": "1.70 eV, 30% of their mean size (0.97 eV without RPBE)", "signs": "agree"}, "clean": {"rev-vdW-DF2": 2.4, "r²SCAN+rVV10": 2.81, "optB88-vdW": 2.27, "RPBE": 4.09}}, "rise_from_the_clean_face_eV": {"rev-vdW-DF2": 2.91, "r²SCAN+rVV10": 3.1, "optB88-vdW": 2.67, "RPBE": 2.56, "range": "0.54 eV, 19% of their mean size (0.43 eV without RPBE)", "signs": "agree"}, "in_rev-vdW-DF2": {"bonded": "Mo to 4 Mo; C to 1 Mo; O to 1 Mo; Mo to a spectator's O (×2)", "bonded_on_the_clean_face": "Mo to 4 Mo; C to 3 Mo (×3); O to 1 Mo; O to 2 Mo", "bonds_to_the_slab_Å": {"Mo1–Mo(s)": [2.64, 2.75, 3.08, 3.11], "C6–Mo(s)": [2.62], "O7–Mo(s)": [2.3]}, "own_bonds_Å": {"Mo1–C2": 2.07, "C2–O3": 1.15, "Mo1–C4": 2.01, "C4–O5": 1.16, "Mo1–C6": 1.92, "C6–O7": 1.22}, "bader_charge_e": 0.09, "bader_charges_e": {"Mo1": 1.24, "C2": 0.91, "O3": -1.06, "C4": 0.8, "O5": -1.09, "C6": 0.43, "O7": -1.14}, "work_function_eV": {"the_layer_alone": 6.07, "with_it": 5.94}, "wavenumbers_cm-1": "40 46 73 93 104 133 147 158 201 353 367 372 418 440 454 494 513 562 1575 1960 2031", "to_the_nearest_spectators_Å": ["Mo1–O(l) 2.22", "Mo1–O(l) 2.36", "O7–O(l) 2.69"], "structure_Å": "Mo1 0.00 0.00 2.04; C2 0.60 0.06 4.02; O3 0.91 0.19 5.12; C4 -1.87 -0.22 2.73; O5 -2.93 -0.30 3.19; C6 -0.37 1.89 2.03; O7 -0.63 3.08 2.13; Mo(s) -1.02 -1.46 -0.05; Mo(s) -1.90 1.07 -0.13; Mo(s) 1.80 -1.42 -0.05; Mo(s) 0.85 1.16 -0.17; Mo(s) 0.01 3.67 0.00; O(l) 2.05 0.23 1.23; O(l) 0.36 -2.21 1.30; O(l) 0.45 5.32 1.12"}, "notes": ["Some of the clean face's values are from a cell of another width."], "run_times": ["a search for a fragment's layers with the learned potential PET-MAD (137 atoms): 3,365 s on 16 vCPUs (AMD EPYC).", "anneals by molecular dynamics, and relaxations with a learned potential, and not DFT (120 atoms): 127 s on one shared H100.", "relaxations with a learned potential, and not DFT, 2 runs (120 to 127 atoms): 2 to 3 s each on one shared H100.", "rev-vdW-DF2 relaxation of a slab in our DFT code, 9 runs (120 to 127 atoms): 97 to 1,298 s each on 16 vCPUs (AMD EPYC, Intel Xeon).", "rev-vdW-DF2 single point on a slab in our DFT code, with a search for lower electronic states, 4 runs (120 to 127 atoms): 42 to 741 s each on 16 vCPUs (AMD EPYC).", "a search for a fragment's poses with the learned potential PET-MAD (107 atoms): 1,613 s on 16 vCPUs (Intel Xeon).", "a search for a fragment's poses among spectators with the learned potential PET-MAD (127 atoms): 426 s on 16 vCPUs (AMD EPYC).", "r²SCAN+rVV10 single point on a slab in our DFT code, with a search for lower electronic states, 2 runs (120 to 127 atoms): 326 to 998 s each on 16 vCPUs (AMD EPYC, Intel Xeon).", "optB88-vdW single point on a slab in our DFT code, with a search for lower electronic states, 2 runs (120 to 127 atoms): 104 to 148 s each on 16 vCPUs (AMD EPYC).", "RPBE single point on a slab in our DFT code, with a search for lower electronic states, 2 runs (120 to 127 atoms): 114 to 374 s each on 16 vCPUs (AMD EPYC, Intel Xeon).", "rev-vdW-DF2 force constants of an adsorbate by finite differences in our DFT code, 2 runs (127 atoms): 794 to 1,290 s each on 16 vCPUs (AMD EPYC)."]}